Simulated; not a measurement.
{"formula": "ThCr2Ge2", "space_group": "I4/mmm", "property": "Bader charges", "method": {"name": "r²SCAN, with Bader's analysis of the density", "program": "our DFT code", "known_error": "In our tests on over 100 crystals, our DFT code's and VASP's mean charges of an element differed by 0.01 e in the median, and by about 0.3 e at most, in perchlorates, where our DFT code's match a calculation with all the electrons."}, "notes": ["A Bader charge is not an oxidation state: in a salt it's usually smaller, and in an alloy it also counts how the atoms share the space.", "Our own script averages the atoms' charges, and gives any maximum of the density on a bond between two like atoms of a non-metal or metalloid to those atoms.", "Electrons between the atoms, as in an electride, count as an atom's unless the density has a maximum there.", "The values leave out spin–orbit coupling.", "The remaining notes are on the crystal's structure and ground state.", "r²SCAN can give a metal moments that are too large, or that the real one lacks, and can choose the wrong order.", "r²SCAN's large moments on Cr made several metals' volumes over 5% too large in our tests."], "values": {"mean_charges_e": {"Th": 1.68, "Cr": 0.45, "Ge": -1.29}, "mean_basin_volumes_Å3": {"Th": 23.3, "Cr": 14.0, "Ge": 21.8}}, "structure": {"cell": {"a": 4.197, "c": 10.775}, "sites": [["Th", "2a", 0, 0, 0], ["Cr", "4d", 0, 0.5, 0.25], ["Ge", "4e", 0, 0, 0.3835]], "relaxed_in": "r²SCAN", "starting_structure": "a calculated one from the Materials Project"}, "ground_state": {"method": "r²SCAN", "program": "our DFT code", "energy_above_hull_meV_per_atom": 0, "magnetic_order": "antiferromagnetic"}, "run_times": {"this_property": ["Our DFT code, r²SCAN single point with Bader charges (5 atoms, 864 k-points, spin-polarised): 48 s on 4 vCPUs (AMD EPYC)."]}}